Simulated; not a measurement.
{"formula": "NaBi3O4I2", "space_group": "Amm2", "property": "refractive index and optical absorption", "method": {"name": "r²SCAN by independent particles, moved to HSE06's gap, without excitons, local fields, phonons or spin–orbit coupling", "program": "dft", "known_error": "In our tests on 54 crystals with direct gaps over 1.2 eV, it missed the refractive index measured below the gap by 3% on average, while Abbe numbers were about a quarter too high, and absorption near the edge was often only half the measured."}, "notes": ["If p, d or f levels of Bi and I form a band edge, spin–orbit coupling mixes them, which can shrink the spread between polarisations.", "The onsets share the error of HSE06's gap. In our tests on 56 compounds of Tl, Pb or Bi, HSE06 without spin–orbit coupling missed the measured gap by 0.5 eV on average, and was usually too wide.", "Coordinates of k are in the reciprocal axes of the conventional cell.", "The remaining notes are on the crystal's structure and ground state.", "With spin–orbit coupling a gap in r²SCAN is usually too narrow, so it needn't be nearer the real one than the gap without."], "caution": "Some of these results are doubtful; see the notes after them.", "values": {"refractive_index_at_long_wavelengths": 2.39, "electronic_permittivity": 5.7, "refractive_index_at_589_nm": 2.53, "refractive_index_at_589_nm_by_polarisation": {"along a": 2.58, "along b": 2.59, "along c": 2.41}, "birefringence_at_long_wavelengths": 0.144, "birefringence_at_589_nm": 0.181, "abbe_number": 12, "onset_of_direct_absorption_at_1_per_μm_eV": 3.12, "onset_above_band_gap_eV": 0.44, "onset_of_direct_absorption_at_10_per_μm_eV": 3.73, "direct_absorption_at_589_nm_per_μm": 0, "efficiency_of_an_ideal_solar_cell_0.5_μm_thick_by_direct_absorption_percent": 2.8}, "structure": {"cell": {"a": 5.656, "b": 5.672, "c": 13.446}, "sites": [["Na", "2a", 0, 0, 0], ["Bi", "2a", 0, 0, 0.333], ["Bi", "2b", 0.5, 0, 0.4959], ["Bi", "2b", 0.5, 0, 0.8341], ["O", "8f", 0.2589, 0.24, 0.412], ["I", "2a", 0, 0, 0.6704], ["I", "2b", 0.5, 0, 0.1592]], "relaxed_in": "r²SCAN", "starting_structure": "a calculated one from the Materials Project"}, "ground_state": {"method": "r²SCAN", "program": "dft", "energy_above_hull_meV_per_atom": 0, "magnetic_order": "none"}, "notes_on_the_results": {"notes": ["Every transition is moved up by 0.45 eV, which makes the least direct gap 3.10 eV, as in HSE06. The band gap in HSE06 is 2.67 eV, and without phonons nothing is absorbed between the two.", "The transition across r²SCAN's least direct gap, at the zone-boundary point k = (0, 0, 1), is allowed: its Kane energy 2|p|²/m is 3.54 eV, as a mean over polarisations (5.4 along a, 5.2 along b and 0.00 along c). That is summed over the 2 transitions within about 0.03 eV of the lowest.", "Some polarisation reaches 1 per μm at 3.10 eV, and at 3.38 eV all of them do, a spread of 0.27 eV. By axis, it is first reached at 3.10 eV along a, 3.12 eV along b and 3.38 eV along c.", "Up to 10 eV, the mean ε₂, smoothed by 0.1 eV, has peaks of 9.2 at 5.5 eV and 5.1 at 8.3 eV.", "Sunlight (AM1.5G) offers 4.3 mA/cm² above the band gap of 2.67 eV, of which a film 500 nm thick on a mirror, with no reflection at its front, absorbs 1.3 by direct transitions. With only the radiative loss of a perfect absorber with that gap, a film's efficiency would be 2.8%. With so indirect a gap a real film also absorbs with a phonon's help, as silicon does, and could be far more efficient.", "Spin–orbit coupling, which is left out, narrows the least direct gap by 0.85 eV, and may move the onsets by as much. The Abbe number would be lower, with the edge so near to blue light. A solar cell's efficiency could be far from this one.", "The remaining notes are on the crystal's structure and ground state.", "Without spin–orbit coupling, a wide gap in r²SCAN of an oxide of Bi is typically within about 10% of the measured edge of absorption."]}, "run_times": {"this_property": ["HSE06 single point with band energies (10 atoms, 48 k-points, bands at 3 k-points): 16 s on 16 vCPUs (Intel Xeon).", "r²SCAN single point with independent-particle optics (10 atoms, 96 k-points, 48-point k-mesh for the optics, 98 bands, k·p interpolation between the k-points): 58 s on 4 vCPUs (Intel Xeon).", "r²SCAN single point with independent-particle optics (10 atoms, 96 k-points, 1 k-point for the optics, 20 empty bands): 27 s on 4 vCPUs (Intel Xeon).", "Together these used 9.9 vCPU-minutes."]}}